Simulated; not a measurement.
{"formula": "CsTlGeF6", "space_group": "P312", "property": "relaxed structure and formation energy", "method": {"name": "r²SCAN", "program": "our DFT code", "known_error": "On oxides and halides in our tests, it missed measured formation enthalpies by 0.07 eV per atom and volumes by 1% on average. Its competing phases and elements may have used any of our builds. Put on one zero, their energies agreed within 0.13 meV per atom in nine of ten, but about one magnetic run in fifty ended in another state."}, "notes": ["A learned potential took the relaxation's first steps, and DFT finished it. No distortion of lower symmetry was looked for, except any that an order of spins or orbitals brings, so the crystal may be unstable against one.", "The values with spin–orbit coupling rest on a further run, with no atom moved. All the others leave it out. In our tests on six compounds, our DFT code and VASP differed by 0.01 eV per atom on average in the coupling's effect on the formation energy.", "The hull is built from a list of measured and predicted phases of these elements, in the same method. Most of those were relaxed by a learned potential and then loosely by DFT, which in a few left the potential's cell as it was.", "Without spin–orbit coupling, which lowers free atoms of Tl, Pb, Bi and Po, the cohesive energy is too high.", "The formation energy is relative to bcc Cs, hcp Tl, diamond Ge and F₂ molecules.", "Our list of phases has no other structure of this formula, so none was compared.", "Without spin–orbit coupling, the gap in r²SCAN of a halide of Tl or Pb is typically about 10% too narrow.", "With spin–orbit coupling a gap in r²SCAN is usually too narrow, so it needn't be nearer the real one than the gap without."], "structure": {"cell": {"a": 6.399, "c": 5.514}, "sites": [["Cs", "1a", 0, 0, 0], ["Tl", "1d", "1/3", "2/3", 0.5], ["Ge", "1f", "2/3", "1/3", 0.5], ["F", "6l", 0.4346, 0.1021, 0.6881]], "relaxed_in": "r²SCAN", "before_relaxation": {"source": "a calculated one from the Alexandria database", "space_group": "P312", "cell": {"a": 6.488, "c": 5.544}, "sites": [["Cs", "1a", 0, 0, 0], ["Tl", "1d", "1/3", "2/3", 0.5], ["Ge", "1f", "2/3", "1/3", 0.5], ["F", "6l", 0.4335, 0.1008, 0.6901]]}}, "values": {"formation_energy_eV_per_atom": -2.681, "energy_above_hull_meV_per_atom": 58, "cohesive_energy_eV_per_atom": 4.01, "band_gap_eV": 5.1, "gap_is_direct": false, "least_direct_gap_eV": 5.37, "density_g_per_cm3": 4.45, "volume_Å3_per_atom": 21.72, "magnetic_order": "none", "formation_energy_with_spin_orbit_eV_per_atom": -2.659, "band_gap_with_spin_orbit_eV": 4.9, "least_direct_gap_with_spin_orbit_eV": 5.11, "dimensions_of_bonding": 3, "is_polar": false, "nearest_neighbours_Å": {"Ge–F": 1.81, "Tl–F": 2.73, "Cs–F": 3.05}, "neighbours": {"Cs": "6 F at 3.05 Å", "Tl": "6 F at 2.73 Å", "Ge": "6 F at 1.81 Å [GeF₆ octahedron]", "F": "1 Ge at 1.81 Å, 1 Tl at 2.73 Å and 1 Cs at 3.05 Å"}, "shortest_distances_of_other_pairs_Å": {"Tl–Ge": 3.69}, "lowest_mixture_of_other_formulas": [{"formula": "Cs2GeF6", "space_group": "Fm-3m", "share_of_atoms": 0.5, "formation_energy_eV_per_atom": -3.017, "structure_is_from": "the Materials Project"}, {"formula": "Tl2GeF6", "space_group": "P-3m1", "share_of_atoms": 0.5, "formation_energy_eV_per_atom": -2.462, "structure_is_from": "the Materials Project"}], "energy_above_that_mixture_meV_per_atom": 58}, "notes_on_the_results": {"notes": ["Through its 6 F, Tl shares edges with 3 Ge. Through its 6 F, Ge shares edges with 3 Tl. That count leaves out Cs.", "No moments survive from a start with parallel spins.", "The band gap is indirect, from a point near k = (0.33, 0.33, 0.45) to A. The least direct gap lies at A. Here k is in the reciprocal axes of the conventional cell."]}, "run_times": {"relaxation_and_ground_state": ["The learned potential PET-MAD, first guess at the structure, which DFT may not use (9 atoms): 9 s on 4 vCPUs (AMD EPYC).", "Our DFT code, r²SCAN single point, 2 runs (9 atoms): 11 s (36 k-points) and 17 s (4×4×4 k-mesh, spin-polarised) on 4 vCPUs (Intel Xeon).", "Our DFT code, r²SCAN relaxation (9 atoms, 4×4×4 k-mesh, 5 steps): 13 s on 4 vCPUs (Intel Xeon).", "Our DFT code, r²SCAN relaxation (9 atoms, 252 k-points, 2 steps): 9 s on 16 vCPUs (Intel Xeon).", "Our DFT code, r²SCAN single point with band energies, 3 runs (9 atoms, 4×4×4 k-mesh): from 15 s (bands at 12 k-points) to 18 s (bands at 34 k-points) on 4 vCPUs (Intel Xeon), summing to 49 s.", "Our DFT code, r²SCAN+SOC single point with band energies (9 atoms, 36 k-points, bands at 11 k-points): 23 s on 4 vCPUs (Intel Xeon).", "Our DFT code, r²SCAN+SOC single point with band energies (9 atoms, 36 k-points, with a search for the band edges over many further k-points): 14 s on 16 vCPUs (Intel Xeon).", "Together these used 14 vCPU-minutes."]}}